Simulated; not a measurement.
{"reaction": "WF6 → WF5 + F", "what": "Loss of F from tungsten hexafluoride as a radical, in the gas", "about": "Each species is calculated as one uncharged molecule in vacuum, in its lowest form found, whatever its form in a real solid, liquid or vapour. Molecules are chosen to fill series, and some have never been made.", "series": ["Loss of F from MF6 as a radical, in the gas", "Loss of X from WF5X as a radical, in the gas", "Loss of X from WX6 as a radical, in the gas", "Loss of F from WF5Z as a radical, in the gas", "Loss of F from WFZ5 as a radical, in the gas", "Loss of F from WFₙ(OH)₆₋ₙ as a radical, in the gas", "Loss of F from WFₙCl₆₋ₙ as a radical, in the gas", "Loss of F from WFₙ as a radical, in the gas"], "method": {"program": "The DFT code, in Gaussian basis sets, with all electrons and scalar relativity (X2C).", "structures": "Shapes, conformers and spins were searched with the learned potential OrbMol-v2. The lowest few of each spin were then relaxed in PBE0-D3(BJ), which also gave the harmonic vibrations. That used x2c-TZVPPall on C and H, and the energies' basis on other atoms.", "energies": "Single points on those structures, each with a search for lower electronic states, in x2c-TZVPPall (quadruple zeta from K on) with added diffuse functions, and with no counterpoise correction. Open shells are unrestricted, and so is a singlet where that lowers it. Each species has the spin that is lowest in ωB97M-V, which is the main method. ωB97M(2) is a double hybrid. Its second-order term can fail badly for a partly filled d shell, above all in the first row.", "CCSD(T)": "On restricted Hartree–Fock orbitals, in x2c-TZVPPall, plus MP2's change on going to x2c-QZVPPall with added diffuse functions. Hf to Hg instead have cc-pwCVTZ-PP and cc-pwCVQZ-PP, with core potentials. The valence is correlated, with any shells just under it, and the rest is frozen. It isn't extrapolated to a complete basis.", "thermal_terms": "An ideal gas at 1 bar, of rigid rotors with PBE0-D3(BJ)'s unscaled harmonic vibrations. The entropy of modes under about 100 cm⁻¹ is damped by Grimme's formula. Only one conformer counts, so entropies and free energies of floppy molecules are rough. All the methods share these terms, and the spin–orbit shift.", "charges_and_bond_orders": "Intrinsic charges and spin populations come from the DFT code's own form of intrinsic atomic orbitals, and bond orders are Wiberg–Mayer indices in similar orbitals.", "spin_orbit_coupling": "Its shift is that of self-consistent two-component PBE0, in a triple-zeta basis with spin–orbit core potentials on heavy atoms. A light degenerate radical has its first-order lowering instead, and a free F, Cl or Br atom has its hydride's shift plus that lowering (an atom's from the DFT code's built-in PBE atom)."}, "check_against_measurements": "On 30 measured transition metals' bond enthalpies (nearly all to F, Cl or methyl, and none of them to Zr or Hf), ωB97M-V is off by a mean of 18 kJ/mol (4.8%), and passes the marks that were set beforehand. Its changes between like molecules are 23% off, and 47 of the 49 clear ones have the right sign. The other methods' mean errors are PBE0-D3(BJ) 3.7%, r²SCAN-D4 6.2%, ωB97M(2) 5.3%, CCSD(T) 3.8% on 25. CCSD(T)'s leaves out 1 case with a free Cu atom or opposed spins, withheld by a rule made after this check showed that such values can be far off.", "check_of_the_search": "Of 139 random reactions that were searched again, with 2.5 times the effort and other random starts, 0 of 263 species and 2 of 32 saddles came out over 4 kJ/mol lower. The largest fall in a barrier was 41 kJ/mol (13%). The reaction enthalpies moved by a mean of 0.1 kJ/mol (0.04%). That leaves out 1 whose repeat hadn't ended.", "doubts": ["Some of these results are doubtful; see the notes after them."], "products_less_reactants": {"enthalpy_at_298_K_kJ_per_mol": {"ωB97M-V": 477.9, "PBE0-D3(BJ)": 481.4, "r²SCAN-D4": 525.3, "ωB97M(2)": 490.4, "CCSD(T)": 492.6}, "agreement": "The 5 values agree on its sign. They span 47 kJ/mol, or 10% of ωB97M-V's.", "its_parts_kJ_per_mol": {"ωB97M-V electronic energy": 492.7, "spin–orbit shift": -9.9, "PBE0-D3(BJ) zero-point energy": -10.1, "heating to 298 K": 5.3}, "PBE0-D3(BJ)_entropy_at_298_K_J_per_mol_K": 179, "ωB97M-V_Gibbs_energy_at_1_bar_kJ_per_mol": {"298 K": 425, "500 K": 389, "700 K": 354}, "D3(BJ)_dispersion's_part_of_PBE0's_value_kJ_per_mol": 2.6}, "the_broken_bond_in_PBE0-D3(BJ)": {"ligand": "F", "distances_Å": {"W–F": 1.831}, "bond_order": 0.82, "relaxed_force_constant_N_per_m": 517, "ligand's_intrinsic_charge_e": -0.41, "ligand's_Bader_charge_e": -0.59, "electronic_energy_to_part_the_unrelaxed_fragments_kJ_per_mol": 584, "their_relaxation_afterwards_kJ_per_mol": {"the rest": -87, "the ligand": 0}}, "ceilings_on_the_rate": {"method": "A rough ceiling, as no path was searched: the equilibrium constant, times the rate at which the two products would rejoin if every collision of hard spheres 5 Å across did so, and at most kT/h. A barrier to rejoining, a change of spin or the need to line up makes the real rate lower, perhaps by powers of ten. It's the forward rate alone, in the high-pressure limit, so a small molecule at a reactor's pressure can be far slower, and a surface far faster. The rates aren't checked against measurements, and an error of 10 kJ/mol changes one 8-fold at 300 °C. The methods share their entropies, whose error can be tenfold too, and isn't in the spread.", "200 °C": {"log10_of_the_rate_per_s": {"ωB97M-V": -33.5, "PBE0-D3(BJ)": -33.9, "r²SCAN-D4": -38.8, "ωB97M(2)": -34.9, "CCSD(T)": -35.2}, "spread_across_methods_in_powers_of_ten": 5.2, "in_ωB97M-V": {"set_by": "the products' parting", "ΔH_kJ_per_mol": 479, "log10_of_the_prefactor_of_exp(−ΔH/RT)_per_s": 19.3}}, "300 °C": {"log10_of_the_rate_per_s": {"ωB97M-V": -24.4, "PBE0-D3(BJ)": -24.7, "r²SCAN-D4": -28.7, "ωB97M(2)": -25.5, "CCSD(T)": -25.7}, "spread_across_methods_in_powers_of_ten": 4.3, "in_ωB97M-V": {"set_by": "the products' parting", "ΔH_kJ_per_mol": 479, "log10_of_the_prefactor_of_exp(−ΔH/RT)_per_s": 19.3}}, "400 °C": {"log10_of_the_rate_per_s": {"ωB97M-V": -18.0, "PBE0-D3(BJ)": -18.2, "r²SCAN-D4": -21.7, "ωB97M(2)": -18.9, "CCSD(T)": -19.1}, "spread_across_methods_in_powers_of_ten": 3.7, "in_ωB97M-V": {"set_by": "the products' parting", "ΔH_kJ_per_mol": 479, "log10_of_the_prefactor_of_exp(−ΔH/RT)_per_s": 19.2}}}, "species": [{"species": "WF6", "name": "tungsten hexafluoride", "formula": "F6W", "spin": "singlet", "starts_relaxed": {"by the learned potential": 16, "by DFT, until clearly higher": 3}, "in_PBE0-D3(BJ)": {"bonds_to_the_centre": [{"ligand": "F", "count": 6, "distances_Å": {"W–F": 1.831}, "bond_order": 0.82, "relaxed_force_constant_N_per_m": 517, "ligand's_intrinsic_charge_e": -0.41}], "angles_degrees": {"F–W–F": [90, 180]}, "centre's_charge_e": {"intrinsic": 2.49, "Bader": 3.57}, "dipole_moment_D": 0.0, "highest_filled_level_eV": -12.77, "orbital_gap_eV": 8.29, "zero_point_energy_kJ_per_mol": 38.1, "entropy_at_298_K_J_per_mol_K": 353, "strongest_harmonic_infrared_bands_[cm⁻¹,km/mol]": [[246, 103], [716, 837]], "atoms_Å": "W 0.000 0.000 0.000; F -1.248 -1.282 -0.390; F 1.213 -0.853 -1.074; F 1.245 1.285 0.390; F -1.214 0.851 1.075; F 0.573 -0.989 1.431; F -0.570 0.990 -1.431"}}, {"species": "WF5", "name": "tungsten pentafluoride", "formula": "F5W", "spin": "doublet", "⟨S²⟩_in_ωB97M-V": 0.752, "starts_relaxed": {"by the learned potential": 16, "by DFT, until clearly higher": 5}, "in_PBE0-D3(BJ)": {"bonds_to_the_centre": [{"ligand": "F", "count": 2, "distances_Å": {"W–F": 1.826}, "bond_order": 0.88, "relaxed_force_constant_N_per_m": 272, "ligand's_intrinsic_charge_e": -0.42}, {"ligand": "F", "count": 2, "distances_Å": {"W–F": 1.882}, "bond_order": 0.73, "relaxed_force_constant_N_per_m": 450, "ligand's_intrinsic_charge_e": -0.5}, {"ligand": "F", "count": 1, "distances_Å": {"W–F": 1.805}, "bond_order": 0.89, "relaxed_force_constant_N_per_m": 545, "ligand's_intrinsic_charge_e": -0.4}], "angles_degrees": {"F–W–F": [90, 109, 125, 126, 179]}, "centre's_charge_e": {"intrinsic": 2.25, "Bader": 3.08}, "centre's_intrinsic_spin_population": 0.84, "dipole_moment_D": 0.73, "highest_filled_level_eV": -6.92, "orbital_gap_eV": 3.11, "zero_point_energy_kJ_per_mol": 27.9, "entropy_at_298_K_J_per_mol_K": 373, "strongest_harmonic_infrared_bands_[cm⁻¹,km/mol]": [[194, 22], [647, 177], [663, 285], [748, 157], [760, 21]], "atoms_Å": "W 0.000 0.000 0.000; F -0.777 -0.632 -1.526; F -0.736 -1.440 0.963; F 1.660 -0.736 0.181; F 0.746 1.425 -0.978; F -0.762 1.170 1.144"}}, {"species": "F", "name": "fluorine atom", "formula": "F", "smiles": "[F]", "spin": "doublet", "⟨S²⟩_in_ωB97M-V": 0.752}], "notes_on_the_results": {"doubts": ["ωB97M-V is 6% from this reaction's measured enthalpy, which is 508 kJ/mol by the data of Hildenbrand, J. Chem. Phys. 62, 3074 (1975), abstract; McBride, Zehe and Gordon, NASA/TP-2002-211556, Table B1; Standard Thermodynamic Properties of Chemical Substances, CRC Handbook (2000). Either may be at fault."]}, "run_times": ["search over shapes, conformers and spins, with the learned potential OrbMol-v2, 2 runs (6 to 7 atoms): 19 to 25 s each on 4 vCPUs (AMD EPYC).", "PBE0-D3(BJ) relaxations and vibrations, in the DFT code, 3 runs (1 to 7 atoms): 4 to 1,628 s each on 4 vCPUs (AMD EPYC).", "single points in four functionals, with PBE0's charges and bond orders, in the DFT code, 3 runs (1 to 7 atoms): 3 to 118 s each on 4 vCPUs (AMD EPYC).", "PBE0 single points without and with spin–orbit coupling, in the DFT code, 3 runs (2 to 7 atoms): 3 to 35 s each on 4 vCPUs (AMD EPYC).", "CCSD(T) in a triple-zeta basis, and MP2 in a quadruple-zeta one, in the DFT code, 2 runs (6 to 7 atoms): 54 to 285 s each on 16 vCPUs (AMD EPYC).", "CCSD(T) in a triple-zeta basis, and MP2 in a quadruple-zeta one, in the DFT code (1 atoms): 4 s on 4 vCPUs (AMD EPYC).", "PBE0-D3(BJ) single points of the two unrelaxed fragments, in the DFT code (6 atoms): 20 s on 4 vCPUs (AMD EPYC)."]}